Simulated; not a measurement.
{"formula": "BiAsO3", "space_group": "P2_1/m", "property": "refractive index and optical absorption", "method": {"name": "r²SCAN+rVV10 by independent particles, moved to HSE06's gap, without excitons, local fields, phonons or spin–orbit coupling", "program": "dft", "known_error": "In our tests on 54 crystals with direct gaps over 1.2 eV, it missed the refractive index measured below the gap by 3% on average, while Abbe numbers were about a quarter too high, and absorption near the edge was often only half the measured."}, "notes": ["Local fields would lower the index and the absorption most for light polarised perpendicular to its chains. If p, d or f levels of Bi form a band edge, spin–orbit coupling mixes them, which can brighten a weak or forbidden transition, though not one that parity forbids, and can shrink the spread between polarisations.", "The onsets share the error of HSE06's gap. In our tests on 56 compounds of Tl, Pb or Bi, HSE06 without spin–orbit coupling missed the measured gap by 0.5 eV on average, and was usually too wide.", "Coordinates of k are in the reciprocal axes of the conventional cell.", "The remaining notes are on the crystal's structure and ground state.", "The gap in r²SCAN+rVV10 is typically 20 to 30% too narrow, by our tests.", "With spin–orbit coupling a gap in r²SCAN+rVV10 is usually too narrow, so it needn't be nearer the real one than the gap without."], "caution": "Some of these results are doubtful; see the notes after them.", "structure": {"cell": {"a": 4.157, "b": 5.631, "c": 6.897, "beta": 93.56}, "sites": [["Bi", "2e", 0.1579, 0.25, 0.3219], ["As", "2e", 0.3938, 0.25, 0.8234], ["O", "2e", 0.138, 0.25, 0.0108], ["O", "4f", 0.2298, 0.0113, 0.6737]], "relaxed_in": "r²SCAN+rVV10", "starting_structure": "a calculated one from the Alexandria database"}, "values": {"refractive_index_at_long_wavelengths": 2.19, "electronic_permittivity": 4.79, "refractive_index_at_589_nm": 2.28, "refractive_index_at_589_nm_by_polarisation": {"along a": 2.21, "perpendicular to the ab plane": 2.28, "along b": 2.34}, "birefringence_at_long_wavelengths": 0.108, "birefringence_at_589_nm": 0.131, "abbe_number": 18, "onset_of_direct_absorption_at_1_per_μm_eV": 3.82, "onset_above_band_gap_eV": 1.25, "onset_of_direct_absorption_at_10_per_μm_eV": 4.13, "direct_absorption_at_589_nm_per_μm": 0, "efficiency_of_an_ideal_solar_cell_0.5_μm_thick_by_direct_absorption_percent": 0.2}, "ground_state": {"method": "r²SCAN+rVV10", "program": "dft", "energy_above_hull_meV_per_atom": 98, "magnetic_order": "none"}, "notes_on_the_results": {"notes": ["Every transition is moved up by 0.68 eV, which makes the least direct gap 3.77 eV, as in HSE06. The band gap in HSE06 is 2.56 eV, and without phonons nothing is absorbed between the two.", "The transition across r²SCAN+rVV10's least direct gap, at the zone-boundary point k = (0, 0, 0.5), is forbidden or nearly so: its Kane energy 2|p|²/m is under 0.01 eV. The first transition at that point whose mean Kane energy is 1 eV or more lies 0.31 eV higher.", "Some polarisation reaches 1 per μm at 3.80 eV, and at 3.96 eV all of them do, a spread of 0.15 eV. The first polarisation lies at 33° from a and the last at 22° from c, 83° apart.", "Up to 11 eV, the mean ε₂, smoothed by 0.1 eV, has peaks of 5.1 at 4.9 eV and 6.4 at 7.1 eV.", "Sunlight (AM1.5G) offers 5.5 mA/cm² above the band gap of 2.56 eV, of which a film 500 nm thick on a mirror, with no reflection at its front, absorbs 0.1 by direct transitions. With only the radiative loss of a perfect absorber with that gap, a film's efficiency would be 0.2%. With so indirect a gap a real film also absorbs with a phonon's help, as silicon does, and could be far more efficient.", "Spin–orbit coupling, which is left out, narrows the least direct gap by 0.34 eV, and may move the onsets by as much. A solar cell's efficiency could be far from this one.", "The remaining notes are on the crystal's structure and ground state.", "The crystal lies 98 meV per atom above another structure of this formula, one built by analogy with a form of SbAsO₃, in space group P2_1/c."]}, "run_times": {"this_property": ["HSE06 single point with band energies (10 atoms, 72 k-points, bands at 4 k-points): 15 s on 16 vCPUs (Intel Xeon).", "r²SCAN+rVV10 single point with independent-particle optics (10 atoms, 112 k-points, 82 bands, k·p interpolation between the k-points): 36 s on 4 vCPUs (Intel Xeon).", "r²SCAN+rVV10 single point with independent-particle optics (10 atoms, 112 k-points, 1 k-point for the optics, 18 empty bands): 22 s on 4 vCPUs (Intel Xeon).", "Together these used 7.9 vCPU-minutes."]}}